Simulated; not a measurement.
{"formula": "ScGaO3", "space_group": "C2/c", "property": "vacancy", "of": {"defect": "O vacancy", "site": ["O", "8f", 0.138, 0.4244, 0.6116], "charge": 0}, "method": {"name": "r²SCAN supercell, relaxed in a fixed cell", "program": "dft", "known_error": "In 25 pure metals the vacancy's energy was 0.3 eV from the measured one on average and up to 1.1 eV off, and O's in twelve oxides 0.8 eV and up to 1.9; no alloy or metallic compound was checked, and of magnetic compounds only two oxides, whose O vacancies were 0.3 and 0.9 eV too high."}, "notes": ["It is in a supercell of 80 atoms that repeats every 10.3 Å.", "In the compound the chemical potential of O is at most its element's, and wherever it is lower, the vacancy costs less by as much.", "Only the neutral defect was calculated, though in a crystal with a gap a charged one may cost less.", "An element's sites are numbered in the order in which the structure lists them.", "The remaining notes are on the crystal's structure and ground state.", "The gap in r²SCAN is typically 20 to 30% too narrow, by our tests."], "caution": "The crystal's structure or ground state is in some doubt; see the notes after the results.", "values": {"formation_energy_with_its_atom_put_in_its_element_eV": 4.81, "the_same_with_no_atom_moved_eV": 5.44, "element_as": "O₂ molecules", "change_of_net_moment_muB": 0.0}, "structure": {"cell": {"a": 9.752, "b": 9.09, "c": 5.386, "beta": 100.1}, "sites": [["Sc", "4e", 0, 0.0962, 0.25], ["Sc", "4e", 0, 0.7188, 0.25], ["Ga", "8f", 0.1953, 0.4077, 0.3], ["O", "8f", 0.1113, 0.0919, 0.6245], ["O", "8f", 0.1133, 0.2547, 0.1121], ["O", "8f", 0.138, 0.4244, 0.6116]], "relaxed_in": "r²SCAN", "starting_structure": "a calculated one from the Alexandria database"}, "ground_state": {"method": "r²SCAN", "program": "dft", "energy_above_hull_meV_per_atom": 7, "magnetic_order": "none"}, "notes_on_the_results": {"notes": ["Of the sites that DFT relaxed, the cheapest is O3.", "Relaxing moves the nearest atoms: 2 Ga by 0.25 Å inwards on average; 1 Sc by 0.19 Å outwards. The only distance that shortens by 0.4 Å or more, to under 3.6 Å, is Ga–Ga, from 3.17 to 2.64 Å.", "The crystal's gap in r²SCAN is 4.19 eV, and the vacancy leaves 2.0 electrons in it, about 0.6 eV above the valence band.", "A learned potential (PET-OMat) gave DFT its first guesses, and found no other low minimum by pushing the atoms around this vacancy. Also relaxed: O2, 0.27 eV higher (its largest move is Ga's 0.36 Å and its highest filled level lies about 1.4 eV above the valence band); O1, 0.78 eV higher (its largest move is Ga's 0.34 Å and its highest filled level lies about 1.3 eV above the valence band).", "The remaining notes are on the crystal's structure and ground state.", "The crystal lies 7 meV per atom above another structure of this formula, one from the Materials Project in space group P6_3cm."]}, "run_times": {"this_property": ["The learned potential PET-OMat, relaxations of a supercell with a vacancy (79 atoms, 3 defect positions): 63 s on 16 vCPUs (Intel Xeon).", "r²SCAN relaxation in a fixed cell, 6 runs (6 k-points): from 17 s (80 atoms, 5 steps) to 58 s (79 atoms, 5 steps) on 16 vCPUs, summing to 3.6 min.", "r²SCAN single point, 14 runs (79 atoms): from 9 s (6 k-points) to 62 s (3×3×3 k-mesh) on 16 vCPUs, summing to 7.3 min.", "r²SCAN single point, 2 runs (20 atoms): 5 s (24 k-points) and 15 s (108 k-points) on 4 vCPUs (AMD EPYC).", "Together these used 3.2 vCPU-hours.", "Its runs, timed or not, include those on the perfect crystal, but not any shared ones behind its element's energy."]}}